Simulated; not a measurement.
{"title": "Co-reactant's ligand exchange, on hydroxylated α-Al₂O₃(0001), with 15.3 bridging OH per nm²: first SiH₂I₂ binds at O–H and loses I as HI; and in this step H₂O replaces the grafted group's I with OH, releasing HI", "sort": "co-reactant's ligand exchange", "process": "Steps of this sort occur in a co-reactant's half-cycle of atomic layer deposition. These molecules and this surface are one of many combinations that were calculated for comparison, and need not be a working process.", "equation": "O–SiH₂I* + H₂O → O–SiH₂(OH)* + HI", "notation": "A star marks what is bound to the surface. The atoms before a grafted atom count the surface's hydrogens that its ligands have taken, and it may be bonded to more.", "surface": "hydroxylated α-Al₂O₃(0001), with 15.3 bridging OH per nm², carrying the product of O–H* + SiH₂I₂ → O–SiH₂I* + HI. Its Si atom is bonded to one O of the face's own", "molecules": ["SiH₂I₂, diiodosilane", "H₂O, water", "HI, hydrogen iodide"], "series": [{"series": "on several surfaces: first SiH₂I₂ binds at X–H and loses I as HI; and in this step H₂O replaces the grafted group's I with OH, releasing HI", "what_changes": "the surface", "here": "hydroxylated α-Al₂O₃(0001), with 15.3 bridging OH per nm²"}, {"series": "on hydroxylated α-Al₂O₃(0001), with 15.3 bridging OH per nm²: first SiH₂L₂ binds at O–H and loses L as HL; and in this step H₂O replaces the grafted group's L with OH, releasing HL", "what_changes": "the ligand L", "here": "I"}], "method": {"slab": "The slab was cut from the bulk crystal, with 4 Al–O₃–Al layers, of which the lowest is held. Each outer Al was replaced by three H. Its back is bare and relaxed. The cell has r²SCAN+rVV10's own lattice constants. For this record DFT relaxed all but the 35 held atoms of the slab's 157 (Al₄₉SiH₂₂O₈₄I), in a periodic cell of 12.58 by 12.58 Å at 120° (1.37 nm²) that is 25 Å high. Any DFT that went into making the slab beforehand, as for its lattice constants, was done in our DFT code, another plane-wave PAW code.", "dft": "Plane-wave PAW DFT in VASP 6.6.1, with a cutoff of 500 eV, the Γ point alone, Gaussian smearing of 0.01 eV and a dipole correction. Each gas is one molecule in a box, at the same cutoff. The PAW datasets are VASP's Al, H_GW, I, O_GW_new and Si, whose projectors are applied in real space on slabs. Structures were converged on r²SCAN+rVV10's own forces, to 0.03 eV/Å unless a doubt says otherwise, by our optimiser, in which a learned potential only chooses the next point, or for some of this step's minima by a preconditioned L-BFGS on DFT's forces alone. Each energy is then a single point from a fresh start, with its total moment held at a whole number. Where a closed shell on a slab had orbitals that polarise easily, or a narrow gap, a start with opposed moments was tried too, and a triplet if that won, if the gap was narrow or, in r²SCAN+rVV10, if one atom had filled and empty levels close together. A molecule with a small gap was tried at other total moments. Other methods began from r²SCAN+rVV10's moments, and on a slab kept an open shell's total. The lowest state is given, and that search can miss a lower one. The values in HSE06-D3(BJ), rev-vdW-DF2 and RPBE are such single points on r²SCAN+rVV10's structures, and not those methods' own minima or saddles. RPBE has no dispersion term, so can put a state that dispersion binds, as it does a large adsorbed molecule, far too high. Short launches in RPBE start each run, seed its spins, and print the charges of r²SCAN+rVV10's orbitals, which they then hold still. Their energies and forces, of which VASP can warn, aren't used.", "search": "Paths were searched with the potential PET-MAD (PET-MAD-S 1.6, learned from r²SCAN without spin), with D3(BJ) added. From 3 choices of reacting atoms it relaxed 224 poses with the bonds half made, tried to climb from 34 of them to saddles, and drove the bonds from 20 other starts, and found 14 paths, repeats included. The choices were of these sorts: at the grafted Si, with the molecule's hydrogen going straight to the I; at the grafted Si, with the molecule's proton passed on by an OH bonded to two Al. A second learned potential made 140 further searches for saddles and relaxed 200 poses of the adsorbed gas. 4 of the lowest paths were then tried in DFT. The record gives one that runs downhill from the gas if there is one, and otherwise the lowest, preferring those without side reactions. Each saddle has a negative curvature in DFT, and was followed down on both sides. A lower path, or another reaction altogether, may exist. Any barrier between the gas and the path's start wasn't searched for in DFT. For the product, DFT also began from a like step's form, with this step's elements put in and relaxed on a learned potential.", "zero_point_terms": "They are harmonic, from the vibrations of 8 atoms at and around the reacting bonds, with all the others held. Each is for r²SCAN+rVV10's own states, and needn't suit a method whose value is between others. DFT's are from central differences of 0.03 Å, which soften the turning of an X–H, so that a free H₂'s or HF's reads up to about 200i cm⁻¹. "}, "known_errors": ["This sort of step missed our check against measurements. Against 4 measured apparent activation energies, of silanes with silica's OH and of water with Al–CH₃, with zero-point terms added, r²SCAN+rVV10 was off by 0.27 eV on average (31% of their mean size), and too low in 2. On the same structures the error was 0.26 eV (30%) in HSE06-D3(BJ), 0.28 eV (33%) in rev-vdW-DF2, 0.48 eV (56%) in RPBE. Of 5 differences over 0.3 eV between those cases, r²SCAN+rVV10 had the right sign in 3, and was off by 0.45 eV (55%) on average. One reference was measured in supercritical CO₂, and one is our slope through two measured rates. No barrier of a metal precursor, or on a nitride, was checked. As a rough test of energies, one molecule's ligand exchanges in r²SCAN+rVV10 released this share of a whole cycle's measured heat, which includes the film's condensation: 72% for Al₂O₃. These checks, and any counts of repeated searches, are from calculations in our DFT code, another code. On our DFT code's structures for 81 cases, VASP's barriers and energies differed from that code's by a mean 0.016 eV in r²SCAN+rVV10 (1.4% of their mean size), by 0.009 eV or less in HSE06-D3(BJ) and RPBE (under 1%), and by 0.031 eV in rev-vdW-DF2 (3%). In the 38 quickest of 64 cases that were repeated whole, r²SCAN+rVV10's values differed by a median 0.013 eV (1%). But three of those searches ended with another path or site, and had values up to fourfold, or 1.5 eV, apart.", "In 97 random steps of this kind, searched with one potential, a second search with twice the tries found a path more than 0.1 eV lower, or one with no barrier, in 16, where barriers averaged 0.9 eV. Three slower ones hadn't ended, and neither search can find a mechanism that wasn't among its routes.", "In our DFT code, a finer k-mesh moved barriers and reaction energies by under 0.01 eV on average (under 1%), and by 0.17 eV at most.", "Energies are electronic ones, extrapolated to no smearing, with no zero-point, thermal or entropy terms and no spin–orbit coupling. They hold for this slab and coverage, and the slab's size wasn't varied for this case."], "doubts": ["Some of these results are doubtful; see the notes after them."], "reacting_bonds": {"site_and_mechanism": "at the grafted Si, with the molecule's hydrogen going straight to the I", "bonds_to_form": ["H159–I157", "Si154–O158"], "bonds_to_break": ["O158–H159", "Si154–I157"]}, "outcome": "One saddle was found on the path. The path's largest rise is from the path's start to the products apart.", "values": [{"quantity": "barrier, for a part of the step", "definition": "The energy of the saddle less that of the path's start.", "eV": {"r²SCAN+rVV10": 0.33, "HSE06-D3(BJ)": 0.48, "rev-vdW-DF2": 0.35, "RPBE": 0.23}, "agreement": "The slab's 3 methods with dispersion span 0.15 eV, or 45% of r²SCAN+rVV10's value.", "zero_point_term_to_add_eV": {"r²SCAN+rVV10": -0.15}}, {"quantity": "saddle's energy from the gas, for a part of the step", "definition": "The energy of the saddle less that of the reactants apart. It's negative where the saddle lies below the gas's level.", "eV": {"r²SCAN+rVV10": -0.38, "HSE06-D3(BJ)": -0.23, "rev-vdW-DF2": -0.31, "RPBE": 0.03}, "agreement": "The slab's 3 methods with dispersion agree on the sign, and span 0.15 eV, or 39% of r²SCAN+rVV10's value.", "zero_point_term_to_add_eV": {"r²SCAN+rVV10": -0.04}}, {"quantity": "reverse barrier, for a part of the step", "definition": "The energy of the saddle less that of the path's end.", "eV": {"r²SCAN+rVV10": 0.02, "HSE06-D3(BJ)": 0.02, "rev-vdW-DF2": 0.02, "RPBE": 0.06}, "agreement": "The slab's 3 methods with dispersion span 0.00 eV.", "zero_point_term_to_add_eV": {"r²SCAN+rVV10": -0.02}}, {"quantity": "largest rise", "definition": "Each method's own largest rise from one state to a later one, between the reactants and the products, among the states that it calculated. In r²SCAN+rVV10 it's from the path's start to the products apart.", "eV": {"r²SCAN+rVV10": 0.65, "HSE06-D3(BJ)": 0.89, "rev-vdW-DF2": 0.67, "RPBE": 0.23}, "agreement": "The slab's 3 methods with dispersion span 0.24 eV, or 37% of r²SCAN+rVV10's value.", "zero_point_term_to_add_eV": {"r²SCAN+rVV10": -0.18}}, {"quantity": "adsorption energy", "definition": "The energy of the path's start less that of the reactants apart. It's negative where the gas binds, before it reacts. Only places near the reacting sites were searched.", "eV": {"r²SCAN+rVV10": -0.71, "HSE06-D3(BJ)": -0.71, "rev-vdW-DF2": -0.66, "RPBE": -0.2}, "agreement": "The slab's 3 methods with dispersion agree on the sign, and span 0.05 eV, or 7% of r²SCAN+rVV10's value. RPBE, without dispersion, has the same sign as r²SCAN+rVV10.", "zero_point_term_to_add_eV": {"r²SCAN+rVV10": 0.11}}, {"quantity": "reaction energy", "definition": "The energy of the products apart less that of the reactants apart. It's negative where the step releases energy. The surface after was relaxed from this path's end, and may not be in its lowest form.", "eV": {"r²SCAN+rVV10": -0.06, "HSE06-D3(BJ)": 0.18, "rev-vdW-DF2": 0.02, "RPBE": -0.06}, "agreement": "The slab's 3 methods with dispersion disagree on the sign, and span 0.24 eV. RPBE, without dispersion, has the same sign as r²SCAN+rVV10.", "zero_point_term_to_add_eV": {"r²SCAN+rVV10": -0.07}}, {"quantity": "reaction energy to the lowest product found", "definition": "The same equation's energy, to the lowest product found, which DFT relaxed from a form that this or a like step had reached. This case's series take this value. Its route or site, before it relaxed: on the same anchor, with several of the face's OH groups turned.", "eV": {"r²SCAN+rVV10": -0.29, "HSE06-D3(BJ)": -0.04, "rev-vdW-DF2": -0.23, "RPBE": -0.27}, "agreement": "The slab's 3 methods with dispersion agree on the sign, and span 0.25 eV, or 86% of r²SCAN+rVV10's value. RPBE, without dispersion, has the same sign as r²SCAN+rVV10."}, {"quantity": "reaction energy before anything leaves", "definition": "The energy of the path's end less that of the reactants apart.", "eV": {"r²SCAN+rVV10": -0.4, "HSE06-D3(BJ)": -0.24, "rev-vdW-DF2": -0.33, "RPBE": -0.03}, "agreement": "The slab's 3 methods with dispersion agree on the sign, and span 0.16 eV, or 40% of r²SCAN+rVV10's value.", "zero_point_term_to_add_eV": {"r²SCAN+rVV10": -0.02}}, {"quantity": "desorption energy of what leaves", "definition": "The energy of the products apart less that of the path's end. It includes the surface's relaxation afterwards, and no barrier to it was searched for.", "eV": {"r²SCAN+rVV10": 0.34, "HSE06-D3(BJ)": 0.42, "rev-vdW-DF2": 0.34, "RPBE": -0.02}, "agreement": "The slab's 3 methods with dispersion agree on the sign, and span 0.08 eV, or 24% of r²SCAN+rVV10's value.", "zero_point_term_to_add_eV": {"r²SCAN+rVV10": -0.05}}], "notes": ["Where two minima follow each other on the path, the saddle between them wasn't located. They can differ in conformation or in bonding.", "No rate is given, since the barrier or the vibrations that were calculated don't support one.", "HSE06-D3(BJ)'s exact exchange is on VASP's coarser grid (PRECFOCK = Fast). "], "states": {"about": "All of these are r²SCAN+rVV10's, unless a key names another method. An atom's number is its place in the cell, and a bonded neighbour is any atom within about 1.3 times the sum of the covalent radii, which at a saddle can be a mere contact. Energies count from the surface before the step, with any arriving gas far away. An imaginary wavenumber is from DFT's curvature along a direction that the optimiser's model gave, so its size is roughly a lower limit. Stiff vibrations are the harmonic ones above 1300 cm⁻¹, of the atoms around the reacting bonds alone. A slab's gap and edges are those of the whole thin slab at its k-points, surface states and underside included, so they aren't the material's own. Where a molecule has no bound empty level, its LUMO is a state of its box. The dipole is the whole cell's, and is positive where its positive end is on top. Bader's charges are from VASP's smooth valence density, in basins that critic2 found, and in tests lay up to 0.23 e from those of our DFT code (about 6% of Si's, and 10% of H's). ", "in_order": [{"state": "the surface before the step", "is": "a minimum", "lengths_Å": {"Si154–I157": 2.56}, "stiff_vibrations_per_cm": [2190, 2319], "bonded_neighbours_Å": {"Si154": "H156 1.46, H155 1.48, O128 1.62, I157 2.56", "I157": "Si154 2.56"}, "bader_charges_e": {"Si154": 2.7, "I157": -0.63}, "gap_eV": {"r²SCAN+rVV10": 5.35, "HSE06-D3(BJ)": 5.99}, "band_edges_from_the_vacuum_eV": {"r²SCAN+rVV10": {"highest_filled": -6.37, "lowest_empty": -1.02}, "HSE06-D3(BJ)": {"highest_filled": -7.01, "lowest_empty": -1.02}}, "dipole_e_Å": 0.24}, {"state": "the arriving gas", "is": "a molecule of H₂O", "lengths_Å": {"O158–H159": 0.96}, "stiff_vibrations_per_cm": [1629, 3778, 3882], "bonded_neighbours_Å": {"O158": "H159 0.96, H160 0.96", "H159": "O158 0.96"}, "bader_charges_e": {"O158": -1.25, "H159": 0.62}, "homo_lumo_gap_eV": {"r²SCAN+rVV10": 7.19, "HSE06-D3(BJ)": 7.95}}, {"state": "the path's start", "is": "a minimum", "energy_eV": -0.71, "lengths_Å": {"H159–I157": 2.74, "Si154–O158": 4.62, "O158–H159": 0.97, "Si154–I157": 2.95}, "stiff_vibrations_per_cm": [1627, 2287, 2317, 3537, 3640], "bonded_neighbours_Å": {"Si154": "H156 1.46, H155 1.47, O128 1.64, O114 1.87, I157 2.95", "I157": "Si154 2.95", "O158": "H159 0.97, H160 0.98", "H159": "O158 0.97"}, "bader_charges_e": {"Si154": 2.79, "I157": -0.66, "O158": -1.33, "H159": 0.65, "sum over the atoms from the gas": -0.03}, "gap_eV": {"r²SCAN+rVV10": 4.5, "HSE06-D3(BJ)": 4.94}, "dipole_e_Å": -0.39, "other_bonds_since_the_reactants": "O114–Si154 formed"}, {"state": "intermediate 1", "is": "a minimum", "energy_eV": -0.59, "lengths_Å": {"H159–I157": 2.19, "Si154–O158": 1.95, "O158–H159": 1.04, "Si154–I157": 4.48}, "other_bonds_since_the_reactants": "O114–Si154 formed"}, {"state": "the saddle", "is": "a saddle", "energy_eV": -0.38, "lengths_Å": {"H159–I157": 1.77, "Si154–O158": 1.75, "O158–H159": 1.41, "Si154–I157": 4.29}, "angles_deg": {"O158–H159–I157": 179, "Si154–I157–H159": 21, "H159–O158–Si154": 118, "I157–Si154–O158": 41}, "stiff_vibrations_per_cm": [2192, 2301, 3780], "bonded_neighbours_Å": {"I157": "H159 1.77", "O158": "H160 0.96, Si154 1.75", "H159": "I157 1.77"}, "bader_charges_e": {"Si154": 2.93, "I157": -0.36, "O158": -1.39, "H159": 0.27}, "gap_eV": {"r²SCAN+rVV10": 5.18, "HSE06-D3(BJ)": 5.65}, "dipole_e_Å": 0.37}, {"state": "the path's end", "is": "a minimum", "energy_eV": -0.4, "lengths_Å": {"H159–I157": 1.66, "Si154–O158": 1.71, "O158–H159": 1.75, "Si154–I157": 4.46}, "stiff_vibrations_per_cm": [1820, 2180, 2282, 3806], "bonded_neighbours_Å": {"I157": "H159 1.66", "O158": "H160 0.96, Si154 1.71", "H159": "I157 1.66"}, "bader_charges_e": {"Si154": 2.94, "I157": -0.13, "O158": -1.42, "H159": 0.1}, "gap_eV": {"r²SCAN+rVV10": 4.98, "HSE06-D3(BJ)": 5.73}, "dipole_e_Å": 0.57}, {"state": "the surface after the step", "is": "a minimum", "lengths_Å": {"Si154–O158": 1.68}, "stiff_vibrations_per_cm": [2151, 2264, 3852], "bonded_neighbours_Å": {"O158": "H160 0.96, Si154 1.68"}, "bader_charges_e": {"Si154": 2.95, "O158": -1.47}, "gap_eV": {"r²SCAN+rVV10": 5.1, "HSE06-D3(BJ)": 5.76}, "band_edges_from_the_vacuum_eV": {"r²SCAN+rVV10": {"highest_filled": -5.65, "lowest_empty": -0.55}, "HSE06-D3(BJ)": {"highest_filled": -6.41, "lowest_empty": -0.65}}, "dipole_e_Å": 0.78}, {"state": "the leaving gas", "is": "a molecule of HI", "lengths_Å": {"H159–I157": 1.61}, "stiff_vibrations_per_cm": [2342], "bonded_neighbours_Å": {"I157": "H159 1.61", "H159": "I157 1.61"}, "bader_charges_e": {"I157": 0.04, "H159": -0.04}, "homo_lumo_gap_eV": {"r²SCAN+rVV10": 5.61, "HSE06-D3(BJ)": 6.2}}]}, "structures": {"about": "Positions in Å of the reacting groups and the atoms that hold them, with the vacuum along +z. The slab is periodic in its plane, so two bonded atoms may be printed a cell apart. The minima and saddles are r²SCAN+rVV10's."}, "notes_on_the_results": {"doubts": ["Si154–I157 parted between the path's start and intermediate 1, where no saddle was located, so the saddles given are those of other parts of the step.", "Another proposed path, which might be lower, came to nothing in DFT. The path has a hump, at which no saddle was found."]}, "run_times": ["search for the lowest product with the learned potential PET-MAD and D3(BJ), 2 runs (159 to 160 atoms): 466 to 699 s each on 16 vCPUs (AMD EPYC).", "first guesses at the step's saddles with the learned potential PET-MAD and D3(BJ), 2 runs (159 to 160 atoms): 532 to 605 s each on 16 vCPUs (AMD EPYC).", "relaxations with a learned potential, and not DFT, 3 runs (157 to 160 atoms): 52 to 77 s each on one shared H100.", "checks of the proposed structures with the learned potential PET-MAD and D3(BJ), 3 runs (159 to 160 atoms): 70 to 320 s each on 8 vCPUs (AMD EPYC).", "r²SCAN+rVV10 relaxation in VASP, with the learned potential PET-MAD choosing the steps (154 atoms): 700 s on 16 vCPUs (AMD EPYC).", "r²SCAN+rVV10 single point in VASP, after a rough start in RPBE, 20 runs (154 to 160 atoms): 231 to 530 s each on 32 vCPUs (AMD EPYC, Intel Xeon).", "r²SCAN+rVV10 relaxation of a molecule in VASP, with the learned potential PET-MAD choosing the steps, 3 runs (2 to 5 atoms): 76 to 111 s each on 8 vCPUs (AMD EPYC, Intel Xeon).", "r²SCAN+rVV10 single point of a molecule in VASP, after a rough start in RPBE, 3 runs (2 to 5 atoms): 86 to 136 s each on 8 vCPUs (AMD EPYC, Intel Xeon).", "r²SCAN+rVV10 relaxation in VASP, with the learned potential PET-MAD choosing the steps, 14 runs (157 to 160 atoms): 342 to 1,083 s each on 32 vCPUs (AMD EPYC, Intel Xeon).", "relaxations with the learned potential PET-MAD and D3(BJ), 2 runs (157 to 158 atoms): 172 to 281 s each on 16 vCPUs (AMD EPYC).", "search for the step's paths with the learned potential PET-MAD and D3(BJ) (160 atoms): 8,822 s on 16 vCPUs (Intel Xeon).", "searches for saddles and their ends with a learned potential, and not DFT, 3 runs (160 atoms): 34 to 1,021 s each on one shared H100.", "turning groups about their bonds, with no energies: 2 s on 4 vCPUs (AMD EPYC).", "r²SCAN+rVV10 search for saddles and their ends in VASP, with the learned potential PET-MAD choosing the steps (160 atoms): 40,924 s on 32 vCPUs (AMD EPYC).", "r²SCAN+rVV10 relaxation in VASP, by a preconditioned L-BFGS (158 atoms): 1,820 s on 32 vCPUs (Intel Xeon).", "rev-vdW-DF2 single point in VASP, after a rough start in RPBE, 6 runs (157 to 160 atoms): 246 to 656 s each on 16 vCPUs (AMD EPYC, Intel Xeon).", "RPBE single point in VASP, after a rough start in RPBE, 6 runs (157 to 160 atoms): 179 to 436 s each on 16 vCPUs (AMD EPYC, Intel Xeon).", "HSE06-D3(BJ) single point in VASP, after a rough start in RPBE, 6 runs (157 to 160 atoms): 621 to 1,149 s each on 32 vCPUs (AMD EPYC, Intel Xeon).", "rev-vdW-DF2 single point of a molecule in VASP, after a rough start in RPBE, 2 runs (2 to 3 atoms): 31 to 49 s each on 8 vCPUs (AMD EPYC).", "RPBE single point of a molecule in VASP, after a rough start in RPBE, 2 runs (2 to 3 atoms): 17 to 22 s each on 8 vCPUs (AMD EPYC).", "HSE06-D3(BJ) single point of a molecule in VASP, after a rough start in RPBE, 2 runs (2 to 3 atoms): 25 to 34 s each on 8 vCPUs (AMD EPYC).", "r²SCAN+rVV10 force constants by finite differences in VASP, 5 runs (157 to 160 atoms): 3,513 to 10,666 s each on 32 vCPUs (AMD EPYC, Intel Xeon).", "r²SCAN+rVV10 force constants by finite differences in VASP, 2 runs (2 to 3 atoms): 363 to 408 s each on 8 vCPUs (AMD EPYC)."]}